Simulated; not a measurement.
{"formula": "MgGaSn4", "space_group": "P2_1/c", "property": "Bader charges", "method": {"name": "r²SCAN, with Bader's analysis of the density", "program": "our DFT code", "known_error": "In our tests on over 100 crystals, our DFT code's and VASP's mean charges of an element differed by 0.01 e in the median, and by about 0.3 e at most, in perchlorates, where our DFT code's match a calculation with all the electrons."}, "notes": ["Sites are numbered by element in the order of the structure's list, and are given only where an element's atoms differ by 0.05 e or more.", "A Bader charge is not an oxidation state: in a salt it's usually smaller, and in an alloy it also counts how the atoms share the space.", "Our own script averages the atoms' charges, and gives any maximum of the density on a bond between two like atoms of a non-metal or metalloid to those atoms.", "Electrons between the atoms, as in an electride, count as an atom's unless the density has a maximum there.", "The values leave out spin–orbit coupling.", "The remaining notes are on the crystal's structure and ground state.", "r²SCAN puts grey tin, the reference for Sn, about 0.1 eV per atom too far below white tin, the metal (against the real difference in Mehl et al., arXiv:2010.07168). So a metal's formation energy can be about 0.1 eV too high for each Sn atom, as our fit to measured intermetallics also finds, with a wide scatter. That changes its energy above the hull only where elemental Sn is a competing phase."], "caution": "The crystal's structure or ground state is in some doubt; see the notes after the results.", "values": {"mean_charges_e": {"Mg": 1.49, "Ga": -0.2, "Sn": -0.32}, "charges_of_unlike_sites_e": {"Sn1": -0.44, "Sn2": -0.2}, "mean_basin_volumes_Å3": {"Mg": 8.0, "Ga": 22.8, "Sn": 30.2}}, "structure": {"cell": {"a": 6.497, "b": 8.579, "c": 5.879, "beta": 112.27}, "sites": [["Mg", "2a", 0, 0, 0], ["Ga", "2b", 0.5, 0, 0], ["Sn", "4e", 0.1106, 0.1555, 0.578], ["Sn", "4e", 0.4011, 0.6642, -0.1228]], "relaxed_in": "r²SCAN", "starting_structure": "a calculated one from the Alexandria database"}, "ground_state": {"method": "r²SCAN", "program": "our DFT code", "energy_above_hull_meV_per_atom": 207, "magnetic_order": "none"}, "notes_on_the_results": {"notes": ["The remaining notes are on the crystal's structure and ground state.", "The crystal's relaxation moved far from the starting structure."]}, "run_times": {"this_property": ["Our DFT code, r²SCAN single point with Bader charges (12 atoms, 294 k-points): 15 s on 16 vCPUs (AMD EPYC)."]}}